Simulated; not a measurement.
{"formula": "Cs2AlPu3O12", "space_group": "R-3m", "property": "magnetic ground state among collinear orders", "method": {"name": "r²SCAN", "program": "dft", "known_error": "On compounds of Ce, Yb and the actinides in our tests, it told rightly whether a magnet has a net moment or is an antiferromagnet in 29 of 41, and gave moments to 30 of 43 that have no magnetic order."}, "notes": ["The moments are spins alone, and a site's is that within a sphere whose radius is about 0.4 of its atom's shortest bond.", "A label such as O1 counts that element's sites, in the structure's order.", "The values with spin–orbit coupling rest on a further run, with no atom moved and the spins started along c. All the others leave it out. A small change in an actinide's spin doesn't show that the coupling matters little.", "A partly filled 5f shell has several states in r²SCAN, and a calculation can end in one that is up to 0.1 eV per atom above the lowest, with another gap and another ranking of the magnetic orders.", "The moments on plutonium are the spins alone, without the orbital moment, which opposes the spin and is usually as large or larger. The real moments on plutonium, and their order, may be quite different, or they may vanish.", "r²SCAN puts the filled 5f levels of plutonium too high and the empty ones too low, so the real gap may be much wider than r²SCAN's, as it was by 1.5 to 2 eV in our tests of three dioxides.", "With spin–orbit coupling a gap in r²SCAN is usually too narrow, so it needn't be nearer the real one than the gap without."], "caution": "Some of these results are doubtful; see the notes after them.", "values": {"magnetic_order": "ferrimagnetic", "kind_of_order_is_decided_in_this_method": false, "net_moment_μB_per_formula_unit": 3.0, "magnetisation_T": 0.12, "site_moments_μB": {"Pu": [1.91, -1.06], "O1": [0.04, -0.11], "O2": [0.02, -0.13]}, "with_spin_orbit": {"sizes_of_spin_moments_μB": {"Pu": {"from": 0.98, "to": 1.76}}, "net_spin_moment_μB_per_formula_unit": 2.83}, "without_it_on_the_same_k_points": {"sizes_of_spin_moments_μB": {"Pu": {"from": 1.06, "to": 1.91}}, "net_spin_moment_μB_per_formula_unit": 3.0}, "list_of_orders_from_another_structure_or_filling": [{"order": "spins opposed in none of the Pu–Pu pairs at 3.89 Å, all at 6.11 Å and none at 6.74 Å", "energy_meV_per_magnetic_atom": -3.8}, {"order": "parallel spins", "energy_meV_per_magnetic_atom": 0}, {"order": "spins opposed in 1/3 of the Pu–Pu pairs at 3.89 Å, 1/3 at 6.11 Å and 2/3 at 6.74 Å", "energy_meV_per_magnetic_atom": 2.9}, {"order": "spins opposed in 2/3 of the Pu–Pu pairs at 3.89 Å, 1/3 at 6.11 Å and 1/3 at 6.74 Å", "energy_meV_per_magnetic_atom": 16.4}, {"order": "the ground state's order (spins opposed in 2/3 of the Pu–Pu pairs at 3.89 Å, 2/3 at 6.11 Å and 2/3 at 6.74 Å)", "energy_meV_per_magnetic_atom": 16.7}]}, "structure": {"cell": {"a": 7.81, "c": 17.053}, "sites": [["Cs", "6c", 0, 0, 0.3733], ["Al", "3a", 0, 0, 0], ["Pu", "9d", 0.5, 0, 0.5], ["O", "18h", 0.1165, 0.8835, 0.9378], ["O", "18h", 0.1275, 0.8725, 0.1969]], "relaxed_in": "r²SCAN", "starting_structure": "a calculated one from the Alexandria database"}, "ground_state": {"method": "r²SCAN", "program": "dft", "energy_above_hull_meV_per_atom": 65}, "notes_on_the_results": {"notes": ["The lowest orders lie so close that the rougher and the final runs rank them differently, so the kind of order isn't decided.", "By their coarse meshes of k-points, the list's energies can be several meV off.", "The runs in the list of orders had another structure, spin state or filling of the orbitals than the ground state, so their energies don't measure the coupling of its spins.", "Spins are opposed in 2/3 of the Pu–Pu pairs at 3.90 Å.", "This is the lowest state found from seven collinear starts. The list's distances and energies, per Pu, are from rougher runs with fewer k-points, on the structure to which parallel spins first relaxed. With the two compared states relaxed and with the full k-points, this state lies 1.7 meV per Pu below parallel spins. The order that is lowest in the list has no final run to set against this one, so the pattern of the opposed spins is in doubt. The list leaves out further states, from +18.3 up. In the list, the states at −3.8, 0 and +2.9 are metals.", "Parallel spins gain 86 meV per Pu by a distortion that changes the crystal's symmetry, to which an opposed order led, and the comparison allows for that. Much of that gain may come from another filling of the f orbitals, and not from the atoms' moves.", "In its magnetic order, a distortion strains the crystal by up to 0.6% and shifts atoms by up to 0.09 Å, which is averaged out in the structure that is given. Before that averaging, 2/3 of Pu has 6 O (2 at 1.89, 2 at 2.10 and 2 at 2.19 Å) and 1/3 has 6 O (2 at 1.94 and 4 at 2.02 Å)."]}}